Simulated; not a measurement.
{"series": "Rh adatoms on Cu(111), with a pseudomorphic cap beneath them", "what_changes": "the cap", "about": "These values are gathered from the members' own records, and the series may have further members that aren't given here. A pair of members is compared in the methods that have both. The methods disagree on it if two put it in opposite orders, each by more than any stated margin, and it's otherwise too close to tell if one is within that margin. Signs are counted likewise. A percentage is null where the mean size is within the margin. Agreement between methods doesn't show that they're right.", "quantities": [{"quantity": "barrier for hopping, in the easiest direction, in eV", "methods_and_checks": [{"for": ["none"], "about": "Plane-wave PAW in the DFT code. Sites and paths were searched on a learned potential that was corrected to each member's first method, and were converged in every semilocal one, while any hybrid's values are single points. A barrier for hopping is the highest saddle on the lowest route that was found from the adatom's lowest site to a copy of it, less that site's energy. On flat faces, mostly of metals, r²SCAN+rVV10's barriers have a median error of 26% against 87 measurements, which misses our mark of 20%."}, {"for": ["1 Rh layer", "2 Rh layers"], "about": "Plane-wave PAW in the DFT code. Sites and paths were searched on a learned potential that was corrected to each member's first method, and were converged in every semilocal one, while any hybrid's values are single points. A barrier for hopping is the highest saddle on the lowest route that was found from the adatom's lowest site to a copy of it, less that site's energy. On flat faces, mostly of metals, r²SCAN+rVV10's barriers have a median error of 26% against 87 measurements, which misses our mark of 20%. No strained, capped, alloyed or partly covered metal was among them."}], "members": [{"member": "none", "note": "Its own record lists a doubt.", "r²SCAN+rVV10": 0.033, "PBEsol": 0.045, "RPBE": 0.032}, {"member": "1 Rh layer", "note": "Its own record lists a doubt.", "PBEsol": 0.079, "r²SCAN+rVV10": 0.094, "RPBE": 0.134}, {"member": "2 Rh layers", "note": "Its own record lists a doubt. In r²SCAN+rVV10 and PBEsol its slab has a lower, reconstructed top layer, from which any adsorption energy counts.", "RPBE": 0.117}], "agreement": {"margin": 0.02, "all methods": {"on_each_member's_sign": {"agree": 2, "disagree": 0}, "on_each_pair's_order": {"agree": 1, "disagree": 0}}, "r²SCAN+rVV10 against RPBE": {"on_each_member's_sign": {"agree": 2, "disagree": 0}, "on_each_pair's_order": {"agree": 1, "disagree": 0}, "mean_difference": -0.0195, "mean_absolute_difference_as_percent_of_the_mean_size": 24.7, "mean_absolute_difference_in_changes_between_members_as_percent_of_their_mean_size": 40.2}, "PBEsol against RPBE": {"on_each_member's_sign": {"agree": 2, "disagree": 0}, "on_each_pair's_order": {"agree": 1, "disagree": 0}, "mean_difference": -0.021, "mean_absolute_difference_as_percent_of_the_mean_size": 41.0, "mean_absolute_difference_in_changes_between_members_as_percent_of_their_mean_size": 66.7}}}, {"quantity": "adsorption energy, in eV", "methods_and_checks": ["Plane-wave PAW in the DFT code. Sites and paths were searched on a learned potential that was corrected to each member's first method, and were converged in every semilocal one, while any hybrid's values are single points. An adsorption energy is from the clean slab and the free atom, and is negative where the atom binds. Against 26 measured adsorption energies of metal atoms, nearly all on metals, r²SCAN+rVV10's median error is 26% (0.53 eV; always guessing the measured median gives 15%), and it binds too strongly in 21. That misses our mark of 10%."], "members": [{"member": "none", "note": "Its own record lists a doubt.", "r²SCAN+rVV10": -3.467, "PBEsol": -4.182, "RPBE": -2.979}, {"member": "1 Rh layer", "note": "Its own record lists a doubt.", "PBEsol": -4.794, "r²SCAN+rVV10": -3.972, "RPBE": -3.587}, {"member": "2 Rh layers", "note": "Its own record lists a doubt. In r²SCAN+rVV10 and PBEsol its slab has a lower, reconstructed top layer, from which any adsorption energy counts.", "r²SCAN+rVV10": -4.984, "PBEsol": -5.545, "RPBE": -3.688}], "agreement": {"margin": 0.02, "all methods": {"on_each_member's_sign": {"agree": 3, "disagree": 0}, "on_each_pair's_order": {"agree": 3, "disagree": 0}}, "PBEsol against r²SCAN+rVV10": {"on_each_member's_sign": {"agree": 3, "disagree": 0}, "on_each_pair's_order": {"agree": 3, "disagree": 0}, "mean_difference": -0.699, "mean_absolute_difference_as_percent_of_the_mean_size": 16.9, "mean_absolute_difference_in_changes_between_members_as_percent_of_their_mean_size": 17.2}, "RPBE against r²SCAN+rVV10": {"on_each_member's_sign": {"agree": 3, "disagree": 0}, "on_each_pair's_order": {"agree": 3, "disagree": 0}, "mean_difference": 0.723, "mean_absolute_difference_as_percent_of_the_mean_size": 17.5, "mean_absolute_difference_in_changes_between_members_as_percent_of_their_mean_size": 60.1}}}]}